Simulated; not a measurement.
{"formula": "Cs7Co4Se8", "space_group": "C2/c", "property": "Bader charges", "method": {"name": "r²SCAN+rVV10, with Bader's analysis of the density", "program": "our DFT code", "known_error": "In our tests on over 100 crystals, our DFT code's and VASP's mean charges of an element differed by 0.01 e in the median, and by about 0.3 e at most, in perchlorates, where our DFT code's match a calculation with all the electrons."}, "notes": ["Sites are numbered by element in the order of the structure's list, and are given only where an element's atoms differ by 0.05 e or more.", "A Bader charge is not an oxidation state: in a salt it's usually smaller, and in an alloy it also counts how the atoms share the space.", "Our own script averages the atoms' charges, and gives any maximum of the density on a bond between two like atoms of a non-metal or metalloid to those atoms.", "The remaining notes are on the crystal's structure and ground state.", "r²SCAN's large moments can open a gap in a chalcogenide or pnictide of Fe, Co or Ni that is really a metal, as FeSe is, though a real gap may also be over twice as wide.", "r²SCAN+rVV10 can choose the wrong magnetic order, or give one to a crystal that really has none."], "values": {"mean_charges_e": {"Cs": 0.78, "Co": 0.68, "Se": -1.02}, "charges_of_unlike_sites_e": {"Se1": -0.92, "Se2": -0.91, "Se3": -1.13, "Se4": -1.13}, "mean_basin_volumes_Å3": {"Cs": 38.9, "Co": 12.3, "Se": 39.6}}, "structure": {"cell": {"a": 19.342, "b": 8.747, "c": 17.042, "beta": 117.47}, "sites": [["Cs", "4e", 0, 0.2315, 0.25], ["Cs", "8f", 0.0023, 0.2507, 0.4852], ["Cs", "8f", 0.237, 0.2363, 0.1111], ["Cs", "8f", 0.2406, 0.2456, 0.3616], ["Co", "8f", 0.0584, 0.1631, 0.7259], ["Co", "8f", 0.0596, 0.3726, 0.8335], ["Se", "8f", 0.0776, 0.4318, 0.7033], ["Se", "8f", 0.0798, 0.1036, 0.8759], ["Se", "8f", 0.1343, 0.0093, 0.6851], ["Se", "8f", 0.1403, 0.4743, 0.4513]], "relaxed_in": "r²SCAN+rVV10", "starting_structure": "a calculated one from the Materials Cloud three-dimensional crystals database, as copied in the data set Massive Atomic Diversity"}, "ground_state": {"method": "r²SCAN+rVV10", "program": "our DFT code", "energy_above_hull_meV_per_atom": 0, "magnetic_order": "antiferromagnetic"}, "run_times": {"this_property": ["Our DFT code, r²SCAN+rVV10 single point with Bader charges, with its SCF unconverged (38 atoms, 30 k-points, spin-polarised): 20 min on 16 vCPUs (AMD EPYC).", "Our DFT code, r²SCAN+rVV10 single point with Bader charges (38 atoms, 30 k-points, spin-polarised): 19 min on 32 vCPUs (AMD EPYC).", "Together these used 15 vCPU-hours."]}}